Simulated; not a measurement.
{"formula": "WMnB", "space_group": "Pmma", "property": "plasma frequency and Fermi velocity", "method": {"name": "r²SCAN", "program": "The DFT code and BoltzTraP2 26.3.1", "known_error": "In our tests on 28 metals, its plasma frequencies missed the measured ones by 13% in the median and were mostly too high, most of all in the magnets Fe and FeSn, at 1.7 and 2.6 times the measured."}, "notes": ["BoltzTraP2 interpolated the bands from 1240 irreducible k-points. The sums over the Fermi surface are at 300 K, without spin–orbit coupling. The plasma frequency is Drude's, unscreened. All electrons are taken to have one mean free path λ, which isn't calculated. Correlations that make electrons heavier are left out.", "These are the figures of the magnetic order that is given, and can change much with that order.", "The remaining notes are on the crystal's structure and ground state.", "A non-collinear magnetic order, of which none was calculated, may be lower.", "r²SCAN can give a metal moments that are too large, or that the real one lacks, and can choose the wrong order."], "caution": "The crystal's structure or ground state is in some doubt; see the notes after the results.", "structure": {"cell": {"a": 10.226, "b": 3.14, "c": 5.962}, "sites": [["W", "2e", 0.25, 0, 0.1452], ["W", "4i", 0.0454, 0, 0.7668], ["Mn", "2f", 0.25, 0.5, 0.7977], ["Mn", "4j", 0.1251, 0.5, 0.4297], ["B", "2e", 0.25, 0, 0.5515], ["B", "4j", 0.0876, 0.5, 0.0531]], "relaxed_in": "r²SCAN", "starting_structure": "a calculated one from the Alexandria database"}, "values": {"plasma_frequency_eV": 2.3, "rms_fermi_velocity_1e5_m_per_s": 2.19, "resistivity_times_mean_free_path_1e-16_ohm_m2": 22.5, "lowest_plasma_frequency_eV": 2.15, "highest_plasma_frequency_eV": 2.46, "resistivity_times_mean_free_path_along_best_axis_1e-16_ohm_m2": 19.2, "resistivity_times_mean_free_path_along_worst_axis_1e-16_ohm_m2": 27.5}, "ground_state": {"method": "r²SCAN", "program": "dft", "energy_above_hull_meV_per_atom": 47, "magnetic_order": "antiferromagnetic"}, "notes_on_the_results": {"notes": ["The plasma frequency is 2.46 eV along b, 2.29 along a and 2.15 along c, with a root mean square of 2.30. On their own k-mesh, these sums have 0.45 states per eV and atom at the Fermi level.", "The resistivity times λ is 19.2 × 10⁻¹⁶ Ω m² along b, 22.4 along a and 27.5 along c, with a harmonic mean of 22.5.", "The remaining notes are on the crystal's structure and ground state.", "Another structure of this formula, one built by analogy with a form of WFeB, in space group Pnma, lies 42 meV per atom below the crystal."]}, "run_times": {"this_property": ["r²SCAN single point with band energies, 9 runs (18 atoms, 480 k-points, spin-polarised): from 49 s (bands at 84 k-points) to 3.0 min (bands at 496 k-points) on 16 vCPUs, summing to 13 min.", "BoltzTraP2, band interpolation and Boltzmann transport, 4 runs (18 atoms, 16 bands): from 8 s (84 irreducible k-points) to 18 s (1,240 irreducible k-points) on 4 vCPUs (AMD EPYC), summing to 43 s.", "Together these used 3.5 vCPU-hours."]}}